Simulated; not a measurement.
{"formula": "Sm2PdGa12", "space_group": "P4/nbm", "property": "relaxed structure and formation energy", "method": {"name": "r²SCAN", "program": "our DFT code", "known_error": "On compounds of trivalent lanthanides with 4f in the core in our tests, it missed measured volumes by 1.5% and five formation enthalpies by 0.1 eV per atom on average. Its competing phases and elements may have used any of our builds. Put on one zero, their energies agreed within 0.13 meV per atom in nine of ten, but about one magnetic run in fifty ended in another state."}, "notes": ["A learned potential took the relaxation's first steps, and DFT finished it. No distortion of lower symmetry was looked for, except any that an order of spins or orbitals brings, so the crystal may be unstable against one.", "The hull is built from a list of measured and predicted phases of these elements, in the same method. Most of those were relaxed by a learned potential and then loosely by DFT, which in a few left the potential's cell as it was.", "The states at the Fermi level are averaged over about 0.1 eV.", "A label such as Ga1 counts that element's sites, in the structure's order.", "Our list of phases has no other structure of this formula, so none was compared.", "Sm is calculated as trivalent, with its 4f electrons held in the core, so their moment and levels are left out. Its PAW file is pslibrary's, regenerated with an added f projector that was set by agreement with VASP.", "Holding 4f in the core leaves false steps in formation energy from one lanthanide to the next. The energy above the hull mostly cancels these steps. A frozen 4f shell overstates the lanthanides' contraction."], "structure": {"origin_choice": 2, "cell": {"a": 6.064, "c": 15.315}, "sites": [["Sm", "4h", 0.75, 0.25, 0.2459], ["Pd", "2c", 0.75, 0.25, 0], ["Ga", "4g", 0.25, 0.25, 0.1871], ["Ga", "4g", 0.25, 0.25, 0.3455], ["Ga", "8m", 0.0003, 0.9997, 0.0894], ["Ga", "8m", 0.0807, 0.9193, 0.5696]], "relaxed_in": "r²SCAN", "before_relaxation": {"source": "a calculated one from the Materials Project", "space_group": "P4/nbm", "origin_choice": 2, "cell": {"a": 6.069, "c": 15.703}, "sites": [["Sm", "4h", 0.75, 0.25, 0.2505], ["Pd", "2c", 0.75, 0.25, 0], ["Ga", "4g", 0.25, 0.25, 0.1878], ["Ga", "4g", 0.25, 0.25, 0.3431], ["Ga", "8m", 0.0008, 0.9992, 0.0894], ["Ga", "8m", 0.0782, 0.9218, 0.5708]]}}, "values": {"formation_energy_eV_per_atom": -0.46, "energy_above_hull_meV_per_atom": 0, "band_gap_eV": 0.0, "states_at_fermi_level_per_eV_per_atom": 0.23, "unenhanced_sommerfeld_coefficient_mJ_per_K2_per_mol_of_atoms": 0.55, "density_g_per_cm3": 7.34, "volume_Å3_per_atom": 18.77, "magnetic_order_without_4f_moments": "none", "dimensions_of_bonding": 3, "is_polar": false, "nearest_neighbours_Å": {"Ga–Ga": 2.43, "Pd–Ga": 2.54, "Sm–Ga": 3.16}, "neighbours": {"Sm": "14 Ga at 3.16 to 3.39 Å", "Pd": "8 Ga (4 at 2.54 and 4 at 2.55 Å) [cube]", "Ga1": "5 Ga (1 at 2.43 and 4 at 2.61 Å) and 4 Sm at 3.16 Å", "Ga2": "5 Ga (1 at 2.43 and 4 at 2.60 Å) and 4 Sm at 3.39 Å", "Ga3": "2 Pd at 2.54 and 2.55 Å, 7 Ga (2 at 2.61, 1 at 2.74 and 4 at 3.03 Å) and 2 Sm at 3.21 and 3.22 Å", "Ga4": "10 Ga at 2.54 to 3.19 Å and 1 Sm at 3.18 Å"}, "shortest_distances_of_other_pairs_Å": {"Sm–Pd": 3.77}, "lowest_mixture_of_other_formulas": [{"formula": "SmPdGa6", "space_group": "P4/mmm", "share_of_atoms": 0.533, "formation_energy_eV_per_atom": -0.514, "structure_is_by_analogy": true}, {"formula": "SmGa6", "space_group": "P4/nbm", "share_of_atoms": 0.467, "formation_energy_eV_per_atom": -0.377, "structure_is_from": "the Materials Project"}], "energy_above_that_mixture_meV_per_atom": -10}, "measured": ["The measured magnetic order is antiferromagnetic, by magnetic measurements, on a single crystal, at low temperature (Kangas et al., Journal of Alloys and Compounds, 2012). The calculation holds the 4f electrons of Sm in the core, and so leaves out their moments.", "The measured Néel temperature is 7.5 K, by magnetic measurements, on a single crystal (Kangas et al., Journal of Alloys and Compounds, 2012). The calculation holds the 4f electrons of Sm in the core, and so leaves out their moments.", "A real order can be non-collinear, or repeat over a longer distance than any of the few arrangements that are calculated."], "notes_on_the_results": {"notes": ["The formation energy is relative to rhombohedral Sm, fcc Pd (ferromagnetic in r²SCAN, unlike the real metal; the moments lower that metal by about 10 meV per Pd atom) and α-Ga.", "The relaxed crystal is itself among the listed phases, one from the Materials Project, and the Materials Project or the COD lists a sample in its space group.", "No moments survive from a start with parallel spins."]}, "run_times": {"relaxation_and_ground_state": ["The learned potential PET-OMat, first guess at the structure, which DFT may not use (30 atoms): 10 s on 4 vCPUs (Intel Xeon).", "Our DFT code, r²SCAN single point, 2 runs (30 atoms): 35 s (64 k-points, light settings) and 41 s (16 k-points, spin-polarised) on 4 vCPUs (AMD EPYC).", "Our DFT code, r²SCAN single point, 2 runs (30 atoms): 17 s (64 k-points, spin-polarised, light settings) and 19 s (192 k-points) on 16 vCPUs (AMD EPYC).", "Our DFT code, r²SCAN relaxation (30 atoms, 72 k-points, 6 steps): 22 s on 16 vCPUs (AMD EPYC).", "Our DFT code, r²SCAN single point with band energies (30 atoms, 100 k-points, bands at 63 k-points): 24 s on 16 vCPUs (AMD EPYC).", "Together these used 28 vCPU-minutes."]}}